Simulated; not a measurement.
{"formula": "YBr3", "space_group": "R-3", "property": "Seebeck coefficient against doping and temperature", "of": {"carriers": "electrons"}, "method": {"name": "Boltzmann equation at a constant relaxation time, on r²SCAN's bands with spin–orbit coupling and without rVV10", "program": "The DFT code and BoltzTraP2 26.3.1", "known_error": "In our only tests with gaps over 1 eV in r²SCAN, on three oxides and TiCoSb, whose gaps reach 2.2 eV, it fell short of all 14 measured coefficients, typically by a third."}, "notes": ["BoltzTraP2 interpolated the bands from 144 k-points that symmetry leaves distinct, and misses further points near the edges by about 1 meV.", "Each mass is that of one parabolic band with as many electrons and the same conductivity or Seebeck coefficient.", "While one sign of carrier conducts, the coefficient depends on how the relaxation time changes with energy, and not on its length. The second set of values has scattering in proportion to the density of states, which in doped crystals missed measurements by more, nearly always falling short, and sometimes had the wrong sign.", "Doping only moves the Fermi level in the static crystal's bands, which is crude at 10²¹ per cm³. Phonon drag and polarons are left out, and whether the crystal can be so doped or so heated isn't calculated.", "The remaining notes are on the crystal's structure and ground state.", "The gap of a halide in r²SCAN+rVV10 is typically 25 to 35% too narrow, by our tests."], "caution": "Some of these results are doubtful; see the notes after them.", "values": {"net_doping_per_cm3": [1e+18, 1e+19, 1e+20, 1e+21], "seebeck_coefficient_microvolt_per_K": {"300 K": [-732, -533, -335, -141], "600 K": [-786, -588, -389, -191], "900 K": [-812, -613, -415, -215]}, "seebeck_coefficient_with_scattering_by_density_of_states_microvolt_per_K": {"300 K": [-712, -514, -318, -139], "600 K": [-782, -583, -385, -189], "900 K": [-807, -609, -410, -211]}, "seebeck_coefficient_by_axis_microvolt_per_K": {"a": {"300 K": [-733, -534, -336, -142], "600 K": [-787, -588, -390, -191], "900 K": [-812, -614, -415, -215]}, "c": {"300 K": [-683, -484, -285, -82], "600 K": [-740, -542, -344, -148], "900 K": [-781, -583, -384, -189]}}, "conductivity_over_relaxation_time_1e18_per_ohm_m_s": {"300 K": [0.013, 0.13, 1.3, 12], "600 K": [0.011, 0.11, 1.1, 10], "900 K": [0.0093, 0.093, 0.92, 8.8]}, "conductivity_over_relaxation_time_by_axis_1e18_per_ohm_m_s": {"a": {"300 K": [0.02, 0.2, 1.9, 18], "600 K": [0.016, 0.16, 1.6, 15], "900 K": [0.014, 0.14, 1.4, 13]}, "c": {"300 K": [0.00085, 0.0085, 0.082, 0.57], "600 K": [0.00046, 0.0046, 0.045, 0.37], "900 K": [0.00033, 0.0033, 0.032, 0.28]}}, "fermi_level_above_the_conduction_band_bottom_eV": {"300 K": [-0.17, -0.11, -0.04, 0.03], "600 K": [-0.38, -0.26, -0.14, 0.0], "900 K": [-0.6, -0.42, -0.24, -0.05]}, "conductivity_mass_in_electron_masses": {"300 K": [2.1, 2.1, 2.1, 2.3], "600 K": [2.6, 2.6, 2.6, 2.8], "900 K": [3.0, 3.0, 3.0, 3.2]}, "seebeck_mass_in_electron_masses": {"300 K": [6.3, 6.3, 6.3, 5.6], "600 K": [4.8, 4.8, 4.8, 4.4], "900 K": [3.9, 3.9, 3.9, 3.6]}, "highest_power_factor_over_relaxation_time_1e10_W_per_m_K2_s": {"300 K": 25, "600 K": 37, "900 K": 41}, "doping_at_that_power_factor_per_cm3": {"300 K": 6e+20, "600 K": 1e+21, "900 K": 1e+21}, "seebeck_coefficient_at_that_power_factor_microvolt_per_K": {"300 K": -179, "600 K": -191, "900 K": -215}, "gap_of_these_bands_eV": 4.14}, "structure": {"cell": {"a": 7.064, "c": 18.998}, "sites": [["Y", "6c", 0, 0, 0.1663], ["Br", "18f", 0.0009, 0.3501, 0.4163]], "relaxed_in": "r²SCAN+rVV10", "starting_structure": "a calculated one from the Materials Cloud three-dimensional crystals database, as copied in the data set Massive Atomic Diversity"}, "ground_state": {"method": "r²SCAN+rVV10", "program": "dft", "energy_above_hull_meV_per_atom": 0, "magnetic_order": "none"}, "notes_on_the_results": {"notes": ["The bands have a gap of 4.14 eV, against a gap of 4.26 eV without spin–orbit coupling.", "Within 0.3 eV of their bottom, the conduction bands have minima at the zone-boundary point k = (0, 0.5, 1) (3 valleys) and at a point near k = (0.63, −0.27, 0.45) (2 valleys, 0.10 eV higher). Here k is in the reciprocal axes of the conventional cell. Valleys with a barrier of under 15 meV between them count as one.", "The values without an axis are for grains of all orientations side by side. It can conduct under 5% as well along c as it does at best, so the coefficient there is of little use.", "The highest power factor is sought among the dopings of 10¹⁷ to 10²¹ per cm³ that give the coefficient the carriers' own sign, and leave the Fermi level within 0.5 eV of the gap. At 600 and 900 K it is still rising at one of those limits."]}, "run_times": {"this_property": ["r²SCAN single point, 2 runs (8 atoms): 6 s (50 k-points) and 7 s (162 k-points) on 4 vCPUs (AMD EPYC).", "r²SCAN single point with band energies, 2 runs (8 atoms, 50 k-points): 6 s (bands at 41 k-points) and 8 s (bands at 34 k-points) on 4 vCPUs (AMD EPYC).", "r²SCAN+SOC single point with band energies, 3 runs (8 atoms, 50 k-points): from 6 s (bands at 4 k-points) to 23 s (bands at 150 k-points) on 16 vCPUs (AMD EPYC), summing to 38 s.", "BoltzTraP2, band interpolation and Boltzmann transport (8 atoms, 14 bands, 144 irreducible k-points): 5 s on 4 vCPUs (Intel Xeon).", "BoltzTraP2, band interpolation and search for valleys (8 atoms, 14 bands, 144 irreducible k-points): 2 s on 4 vCPUs (Intel Xeon).", "Together these used 12 vCPU-minutes."]}}